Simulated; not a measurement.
{"material": "Pd₂Ga", "family": "alloyed compounds of solder joints and wire bonds", "design": {"compound": "Pd2Ga", "pad_additive": "none", "pad_percent": 40, "solder_additive": "none", "solder_percent": 10}, "formula": "Pd2Ga", "started_from": "a measured structure of the plain compound (Kovnir et al., Zeitschrift für Kristallographie - New Crystal Structures 223, 7, 2008; Crystallography Open Database 8102983)", "space_group_of_that_start": "Pnma", "method": "r²SCAN, at 0 K, with the cell and atoms relaxed and without spin–orbit coupling", "check_against_measurements": {"summary": "For plain compounds the change of volume passed its check against diffraction, where differences between two missed by 1.6 percentage points (root mean square, 106 crystals), or 2.1 for those of Fe and Co (19). So did an additive's effect on it in alloys without Fe or Co, missing by 0.8 in 10 series. The heat was compared with calorimetry on 52 crystals, and on 11 additions, whose effects it missed by 3.7 kJ for each mole of atoms, against a bar of 2.5, and the energy above rivals is unchecked.", "properties": {"change of volume": {"bar": "missed, with an error in an additive's effect of 1.01 percentage points in alloys with Fe or Co, the only ones that missed, against a bar of 1 and 1.7 for predicting no change", "least_change_taken_as_resolved": "2.2 percentage points"}, "heat of reaction": {"bar": "missed, with an error in a change of 11 kJ for each mole of atoms, against a bar of 8 and 27 for predicting no change", "least_change_taken_as_resolved": "11.1 kJ/mol of atoms"}}}, "warnings": "The compound is in the lowest of the ordered structures that were tried, which isn't always the one that is known, and it may form only when hot or under pressure. Most measured compounds of Cu, Ni, Fe and Co give out more heat than is calculated, so a positive heat needn't mean that one doesn't form. The rivals are the elements and a list of binary compounds, calculated in the same way, with no solid solutions or ternary compounds. Phonons aren't tested.", "volume_change_on_forming_from_the_solid_elements_percent": -10.68, "heat_of_formation_kJ_per_mole_of_atoms": -63.14, "energy_above_its_rivals_kJ_per_mole_of_atoms": -3.35, "rivals_lowest_mixture_by_shares_of_the_atoms": {"Pd5Ga3": 0.444, "Pd7Ga3": 0.556}, "largest_move_of_an_atom_on_relaxing_angstrom": 0.03, "largest_strain_of_the_cells_shape_percent": 0.7, "passes_the_test_of_stability": true, "test_of_stability": "On relaxing, no atom moves by over 0.6 Å and the cell's shape strains by at most 12%. The crystal also lies at most 5 kJ for each mole of atoms above its rivals, or, if the compound without additives already lies above its own rivals, at most 5 kJ more than that.", "volume_cubic_angstrom_per_atom": 14.6, "density_g_per_cm3": 10.713, "structure_before_relaxing": {"cell_angstrom": [[5.483, 0.0, 0.0], [0.0, 4.056, 0.0], [0.0, 0.0, 7.786]], "symbols": ["Pd", "Pd", "Pd", "Pd", "Pd", "Pd", "Pd", "Pd", "Ga", "Ga", "Ga", "Ga"], "fractional_positions": [[0.0429, 0.25, 0.2106], [0.9571, 0.75, 0.7894], [0.4571, 0.75, 0.7106], [0.5429, 0.25, 0.2894], [0.1651, 0.25, 0.5666], [0.8349, 0.75, 0.4334], [0.3349, 0.75, 0.0666], [0.6651, 0.25, 0.9334], [0.2016, 0.25, 0.8932], [0.7984, 0.75, 0.1068], [0.2984, 0.75, 0.3932], [0.7016, 0.25, 0.6068]]}, "structure_after_relaxing": {"cell_angstrom": [[5.5413, -0.0, 0.0], [0.0, 4.0527, 0.0], [0.0, 0.0, 7.8012]], "symbols": ["Pd", "Pd", "Pd", "Pd", "Pd", "Pd", "Pd", "Pd", "Ga", "Ga", "Ga", "Ga"], "fractional_positions": [[0.04094, 0.25, 0.2065], [0.95906, 0.75, 0.7935], [0.45906, 0.75, 0.7065], [0.54094, 0.25, 0.2935], [0.1633, 0.25, 0.56619], [0.8367, 0.75, 0.43381], [0.3367, 0.75, 0.06619], [0.6633, 0.25, 0.93381], [0.20658, 0.25, 0.89156], [0.79342, 0.75, 0.10844], [0.29342, 0.75, 0.39156], [0.70658, 0.25, 0.60844]]}, "unused_percentage": "Where the design's additive is \"none\", nothing is added, and the percentage beside it has no effect.", "run_times": ["r²SCAN relaxation of the cell, 2 runs (12 atoms): 34 to 56 s each on 16 vCPUs (AMD EPYC).", "r²SCAN bands in the DFT code (12 atoms): 34 s on 16 vCPUs (AMD EPYC)."]}